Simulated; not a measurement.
{"layers_of": "Cp", "formula": "C5H5", "series": "Only the coverage changes.", "abbreviations": {"Cp": "cyclopentadienyl, C5H5"}, "face": "Mo(111)", "about": "Part of a network of reactions for the thermal atomic layer deposition of Mo on itself. The slab was cut from the crystal at rev-vdW-DF2's lattice (a = 3.149 Å), and is 9.7 Å thick, with its lowest 50% of atoms held. In rev-vdW-DF2 its surface energy is 8% above that of the lowest face that was tried, (110). In rev-vdW-DF2's tests of this slab with Cl, CO and an adatom, a finer k-mesh than the energies' moved an energy of adsorption by up to 0.03 eV (1.5%), a wider cell (where the site was the same) by 0.010 eV (0.6%), and more held layers by 0.06 eV (3.7%), where the percentages are of those energies' mean size.", "method": "Plane-wave PAW DFT in our DFT code. rev-vdW-DF2 made the structures and vibrations, from starts that learned potentials proposed, and r²SCAN+rVV10, optB88-vdW and RPBE are single points on those structures. optB88-vdW is close kin to rev-vdW-DF2, so their agreement shows little. RPBE has no dispersion, so it binds large fragments too weakly, to the slab and to each other. A star marks what is adsorbed. Energies are electronic, with no zero-point energy unless they say so. PET-MAD ran with D3 dispersion. The slab is Mo84, with its lowest 42 atoms held, in a cell of 1.20 nm² by 27.5 Å, with a dipole correction. Its k-mesh is 2×2 shifted for structures and 3×3 shifted for energies, which are extrapolated from a Gaussian smearing of 0.2 eV. Each energy had a search for lower electronic states. rev-vdW-DF2's also tested for a magnet, and the other methods have spin only where it found one. Each layer is the lowest that was found with every copy whole and touching the slab, and with no atom of the slab over about 1.8 Å from its site. It has to repeat with the cell, so an order that doesn't fit is missed. Copies may not come within bonding distance, of about 1.25 single bonds, except by metal, Si or B atoms, or as bare P. Nothing here tests a layer against breaking up, or against a compound of the film. The cell holds only a few copies, and some counts can't pack evenly in it. So where the binding jumps, and by how much, depends on the cell as well as on the ligand. ", "known_errors": ["Against 9 binding energies of H, O and small molecules on Ru, Rh and Ir, derived from measurements, the mean absolute error was 0.33 eV (29% of the mean size) in rev-vdW-DF2, 0.49 (43%) in r²SCAN+rVV10, 0.33 (29%) in optB88-vdW and 0.29 (25%) in RPBE. In rev-vdW-DF2, all of them were too strong. RPBE's error is mostly that of NH₃ and two alkanes, which it binds too weakly or not at all. In rev-vdW-DF2, 7 differences between them of over 0.2 eV (0.61 on average) were 25% off, and 100% had the right sign. So rev-vdW-DF2 missed our pass mark (0.2 eV and 25%, with differences under 50% off and 85% right in sign). Trends between faces are barely tested. No measured case had a halogen, a precursor or a large ligand, or was on Mo or a compound.", "Against the 7 densest layers seen in vacuum on Ru and Rh, the mean absolute error was 0.10 of a layer (17% of the mean size) in rev-vdW-DF2, 0.14 (23%) in r²SCAN+rVV10, 0.10 (17%) in optB88-vdW and 0.08 (14%) in RPBE. Ours end where one more molecule binds by under 30 kT, partly at assumed temperatures, and Cl's and Br's were 56% and 31% too dense in rev-vdW-DF2, though slow sticking may limit the measured ones. Against 2 measured falls of binding with coverage on Ru, the mean absolute error was 0.18 eV (41% of the mean size) in rev-vdW-DF2, 0.15 (34%) in r²SCAN+rVV10, 0.18 (40%) in optB88-vdW and 0.07 (16%) in RPBE. So rev-vdW-DF2 met our pass mark (20% in the layers, and 0.2 eV and 50% in the falls). No measured case was of a large ligand, or on Mo or a compound.", "For 42 random fragments and faces, a search twice as long from another seed differed by 0.010 eV a copy on average over 216 counts (4% of their mean change with coverage), and 0.24 at worst, where no atom of the slab had moved by over 0.8 Å. Where one had, it was 0.037 eV a copy on average over 69 counts (11% of their mean change with coverage), and 0.23 at worst.", "In 54 random cases with no spin in the narrower cells, VASP's r²SCAN+rVV10 gave the changes in a copy's mean energy with coverage within 0.011 eV of this program's on average (2.4% of their mean size), and 0.05 eV at worst."], "search": "At each count the learned potential PET-MAD began 48 to 112 relaxations, of ordered and random arrangements and of changes to the lowest. Another learned potential also ranked the lowest, with short anneals. DFT relaxed up to 5 of each count, and a lower one may exist.", "reaction": "5 CH4(g) → (Cp)* + 7.5 H2(g)", "how_to_read": "A further copy's energy is the mean for those added since the row before. Structures have z from the clean slab's highest atom, and leave out H. Distances between copies leave out H.", "clean_face_in_rev-vdW-DF2": {"sides_Å": [[11.78, 0.0], [-5.89, 10.2]], "repeats_of_its_smallest_cell": 7, "work_function_eV": 4.27, "highest_atoms_Å": "Mo 2.52 6.31 -1.44; Mo 5.88 3.40 -1.44; Mo 9.25 0.48 -1.44; Mo -1.69 4.86 -1.44; Mo 1.68 1.94 -1.44; Mo -0.85 9.23 -1.44; Mo 6.72 7.77 -1.44; Mo -0.01 6.80 -0.72; Mo 3.36 3.88 -0.72; Mo 6.73 0.97 -0.72; Mo 7.57 5.34 -0.72; Mo -0.85 2.43 -0.72; Mo -3.37 9.71 -0.72; Mo 4.20 8.26 -0.72; Mo 1.67 8.74 0.00; Mo 5.04 5.83 0.00; Mo 8.41 2.91 0.00; Mo -2.53 7.28 0.00; Mo 0.83 4.37 0.00; Mo 4.20 1.45 0.00; Mo -0.01 0.00 0.00"}, "layers": [{"copies": 1, "per_nm²": 0.8, "each_further_copy_eV": {"rev-vdW-DF2": 3.61, "r²SCAN+rVV10": 4.15, "optB88-vdW": 3.61, "RPBE": 5.16, "range": "1.55 eV, 38% of their mean size (0.54 eV without RPBE)", "signs": "agree"}, "in_rev-vdW-DF2": {"copies_by_their_bonds": {"C to 1 Mo (×5)": 1}, "bonds_to_the_slab_Å": {"C–Mo": "2.37 to 2.38"}, "mean_bader_charge_e": -0.47, "work_function_eV": 4.02, "largest_move_of_a_slab_atom_Å": 0.21, "structure_Å": "C 6.02 5.15 2.27; C 4.67 4.69 2.27; C 3.82 5.83 2.25; C 4.64 7.00 2.23; C 6.00 6.57 2.26"}}, {"copies": 2, "per_nm²": 1.7, "each_further_copy_eV": {"rev-vdW-DF2": 3.99, "r²SCAN+rVV10": 4.52, "optB88-vdW": 4.03, "RPBE": 5.85, "range": "1.86 eV, 40% of their mean size (0.53 eV without RPBE)", "signs": "agree"}, "mean_of_all_copies_eV": {"rev-vdW-DF2": 3.8, "r²SCAN+rVV10": 4.34, "optB88-vdW": 3.82, "RPBE": 5.51}, "in_rev-vdW-DF2": {"copies_by_their_bonds": {"C to 1 Mo (×5)": 1, "C to 1 Mo (×3); C to 2 Mo (×2)": 1}, "bonds_to_the_slab_Å": {"C–Mo": "2.31 to 2.61"}, "to_the_nearest_other_copy_Å": "3.91", "mean_bader_charge_e": -0.68, "work_function_eV": 3.8, "largest_move_of_a_slab_atom_Å": 0.21, "structure_Å": "C 5.34 1.51 2.31; C 4.66 0.26 2.23; C 3.26 0.52 2.18; C 3.07 1.94 2.25; C 4.36 2.55 2.32; C 6.93 5.77 1.54; C 7.51 7.03 2.00; C 8.86 6.83 2.35; C 9.23 5.50 2.02; C 8.05 4.78 1.56"}}, {"copies": 3, "per_nm²": 2.5, "each_further_copy_eV": {"rev-vdW-DF2": 4.1, "r²SCAN+rVV10": 4.66, "optB88-vdW": 4.14, "RPBE": 6.06, "range": "1.96 eV, 41% of their mean size (0.56 eV without RPBE)", "signs": "agree"}, "mean_of_all_copies_eV": {"rev-vdW-DF2": 3.9, "r²SCAN+rVV10": 4.44, "optB88-vdW": 3.92, "RPBE": 5.69}, "in_rev-vdW-DF2": {"copies_by_their_bonds": {"C to 1 Mo (×3); C to 2 Mo (×2); H to 1 Mo": 1, "C to 1 Mo (×5)": 1, "C to 1 Mo (×3); C to 2 Mo (×2)": 1}, "bonds_to_the_slab_Å": {"C–Mo": "2.29 to 2.57", "H–Mo": "2.16"}, "to_the_nearest_other_copy_Å": "3.51 to 3.84", "mean_bader_charge_e": -0.78, "work_function_eV": 3.63, "largest_move_of_a_slab_atom_Å": 0.22, "structure_Å": "C 7.01 5.72 1.54; C 7.56 7.00 2.01; C 8.92 6.83 2.36; C 9.33 5.52 1.98; C 8.16 4.77 1.51; C 4.59 0.21 2.22; C 3.23 0.64 2.23; C 3.21 2.06 2.29; C 4.56 2.51 2.32; C 5.42 1.37 2.26; C 4.04 7.60 1.57; C 2.65 7.46 2.04; C 2.15 8.74 2.37; C 3.09 9.72 1.99; C 4.32 9.07 1.53"}}, {"copies": 4, "per_nm²": 3.3, "each_further_copy_eV": {"rev-vdW-DF2": 4.45, "r²SCAN+rVV10": 4.9, "optB88-vdW": 4.48, "RPBE": 6.58, "range": "2.13 eV, 42% of their mean size (0.45 eV without RPBE)", "signs": "agree"}, "mean_of_all_copies_eV": {"rev-vdW-DF2": 4.04, "r²SCAN+rVV10": 4.56, "optB88-vdW": 4.06, "RPBE": 5.91}, "in_rev-vdW-DF2": {"copies_by_their_bonds": {"C to 1 Mo (×3); C to 2 Mo (×2); H to 1 Mo": 1, "C to 1 Mo (×5)": 1, "C to 1 Mo (×3); C to 2 Mo (×2)": 1, "C to 1 Mo (×2); C to 2 Mo (×2)": 1}, "bonds_to_the_slab_Å": {"C–Mo": "2.16 to 2.62", "H–Mo": "2.12"}, "to_the_nearest_other_copy_Å": "3.22 to 3.56", "mean_bader_charge_e": -0.9, "work_function_eV": 3.6, "largest_move_of_a_slab_atom_Å": 0.23, "structure_Å": "C 10.79 1.57 1.47; C 9.42 1.31 1.93; C 8.84 2.51 2.39; C 9.70 3.59 2.08; C 10.97 3.05 1.56; C 5.14 2.57 2.13; C 5.38 1.18 2.29; C 4.11 0.53 2.41; C 3.09 1.53 2.32; C 3.73 2.79 2.14; C 6.51 6.21 1.66; C 5.37 7.15 1.70; C 5.87 8.55 1.71; C 7.38 8.49 1.55; C 7.77 7.01 1.64; C -0.02 6.17 1.68; C 0.05 7.65 1.57; C 1.29 8.06 2.24; C 1.94 6.88 2.70; C 1.19 5.75 2.39"}}, {"copies": 5, "per_nm²": 4.2, "each_further_copy_eV": {"rev-vdW-DF2": 6.3, "r²SCAN+rVV10": 6.85, "optB88-vdW": 6.09, "RPBE": 8.24, "range": "2.15 eV, 31% of their mean size (0.76 eV without RPBE)", "signs": "agree"}, "mean_of_all_copies_eV": {"rev-vdW-DF2": 4.49, "r²SCAN+rVV10": 5.02, "optB88-vdW": 4.47, "RPBE": 6.38}, "in_rev-vdW-DF2": {"copies_by_their_bonds": {"C to 1 Mo; C to 2 Mo; H to 1 Mo": 1, "C to 1 Mo (×5)": 1, "C to 1 Mo (×2); C to 2 Mo (×2)": 1, "C to 1 Mo (×2); C to 2 Mo; H to 1 Mo": 1, "C to 1 Mo; C to 2 Mo; C to 3 Mo; H to 1 Mo": 1}, "bonds_to_the_slab_Å": {"C–Mo": "2.25 to 2.62", "H–Mo": "1.96 to 2.14"}, "to_the_nearest_other_copy_Å": "2.86 to 3.20", "mean_bader_charge_e": -0.68, "work_function_eV": 3.68, "largest_move_of_a_slab_atom_Å": 0.21, "structure_Å": "C -2.35 8.09 3.32; C -1.71 8.31 2.07; C -0.77 7.23 1.84; C -0.85 6.40 3.01; C -1.81 6.91 3.89; C 4.95 10.66 2.37; C 6.19 11.34 2.29; C 7.23 10.37 2.18; C 6.61 9.08 2.17; C 5.21 9.26 2.29; C 3.65 5.56 2.24; C 3.91 4.24 1.66; C 2.62 3.54 1.59; C 1.62 4.43 2.19; C 2.28 5.65 2.52; C 8.20 5.53 1.49; C 6.82 5.57 1.98; C 6.67 4.55 2.95; C 7.84 3.79 3.00; C 8.77 4.30 2.07; C 5.58 0.71 2.69; C 6.19 1.48 1.64; C 7.54 0.88 1.40; C 7.58 -0.34 2.24; C 6.39 -0.36 3.03"}}, {"copies": 6, "per_nm²": 5.0, "each_further_copy_eV": {"rev-vdW-DF2": 7.2, "r²SCAN+rVV10": 7.82, "optB88-vdW": 7.17, "RPBE": 9.09, "range": "1.92 eV, 25% of their mean size (0.65 eV without RPBE)", "signs": "agree"}, "mean_of_all_copies_eV": {"rev-vdW-DF2": 4.94, "r²SCAN+rVV10": 5.48, "optB88-vdW": 4.92, "RPBE": 6.83}, "in_rev-vdW-DF2": {"copies_by_their_bonds": {"C to 1 Mo (×4); C to 2 Mo; H to 1 Mo": 2, "C to 1 Mo (×2); C to 3 Mo; H to 1 Mo": 1, "C to 1 Mo": 1, "C to 1 Mo (×2)": 1, "C to 1 Mo (×5)": 1}, "bonds_to_the_slab_Å": {"C–Mo": "2.21 to 2.67", "H–Mo": "1.97 to 2.13"}, "to_the_nearest_other_copy_Å": "2.77 to 2.94", "mean_bader_charge_e": -0.55, "work_function_eV": 4.14, "largest_move_of_a_slab_atom_Å": 0.26, "structure_Å": "C 5.11 0.09 3.41; C 5.07 0.87 2.23; C 6.25 0.53 1.42; C 6.94 -0.53 2.17; C 6.24 -0.73 3.38; C 4.97 6.47 2.45; C 4.98 5.43 3.48; C 3.99 5.70 4.40; C 3.35 6.93 4.05; C 3.96 7.42 2.91; C 1.34 0.02 2.29; C 1.20 1.29 1.71; C -0.21 1.60 1.64; C -0.91 0.49 2.23; C 0.05 -0.47 2.61; C -2.08 7.59 2.41; C -3.52 7.48 2.49; C -3.85 6.91 3.72; C -2.65 6.68 4.44; C -1.58 7.09 3.66; C 2.06 5.93 1.54; C 0.69 6.04 1.88; C 0.33 4.84 2.57; C 1.44 3.99 2.58; C 2.51 4.61 1.86; C 7.69 4.61 1.64; C 9.05 4.43 2.03; C 9.15 3.19 2.69; C 7.88 2.59 2.72; C 6.96 3.45 2.05"}}, {"copies": 7, "per_nm²": 5.8, "each_further_copy_eV": {"rev-vdW-DF2": 30.71, "r²SCAN+rVV10": 32.87, "optB88-vdW": 33.11, "RPBE": 36.81, "range": "6.10 eV, 18% of their mean size (2.40 eV without RPBE)", "signs": "agree"}, "mean_of_all_copies_eV": {"r²SCAN+rVV10": 9.4, "optB88-vdW": 8.95, "RPBE": 11.12}, "in_rev-vdW-DF2": {"copies_by_their_bonds": {"C to 1 Mo (×4); C to 4 Mo; H to 2 Mo": 7}, "bonds_to_the_slab_Å": {"C–Mo": "2.10 to 2.37", "H–Mo": "1.78 to 2.14"}, "to_the_nearest_other_copy_Å": "2.25 to 2.26", "mean_bader_charge_e": -1.31, "work_function_eV": 2.95, "largest_move_of_a_slab_atom_Å": 0.34, "structure_Å": "C 6.12 2.74 0.72; C 4.92 2.86 1.74; C 4.82 4.30 2.00; C 6.17 4.77 2.00; C 6.99 3.58 1.73; C -0.61 8.57 0.72; C -1.81 8.69 1.74; C -1.91 10.13 2.00; C -0.56 10.60 2.00; C 0.26 9.41 1.73; C 2.76 5.66 0.72; C 1.55 5.77 1.74; C 1.45 7.21 2.00; C 2.81 7.68 2.00; C 3.63 6.50 1.73; C 6.96 7.11 0.72; C 5.76 7.23 1.74; C 5.66 8.67 2.00; C 7.02 9.14 2.00; C 7.84 7.95 1.73; C 1.91 1.28 0.72; C 0.71 1.40 1.73; C 0.62 2.84 2.00; C 1.97 3.31 2.00; C 2.79 2.12 1.73; C 9.49 -0.17 0.72; C 8.29 -0.06 1.74; C 8.19 1.38 2.00; C 9.54 1.85 2.00; C 10.36 0.66 1.73; C -1.45 4.20 0.72; C -2.66 4.32 1.73; C -2.75 5.76 2.00; C -1.40 6.22 2.00; C -0.58 5.03 1.73"}}], "denser_layers": "The search stopped once further copies bound over 3.5 eV more weakly than a lone one on PET-MAD. Beyond 5 in the cell further copies bind over 3.5 eV more weakly than a lone one in rev-vdW-DF2, so those rows are forced packings. A real layer may saturate well before that.", "whether_the_methods_agree_on_further_copies": {"margin_eV": 0.05, "on_each_member's_sign": {"agree": 7, "disagree": 0}, "on_each_pair's_order": {"agree": 21, "disagree": 0}}, "run_times": ["a search for a fragment's layers with the learned potential PET-MAD (154 atoms): 4,124 s on 16 vCPUs (Intel Xeon).", "anneals by molecular dynamics, and relaxations with a learned potential, and not DFT, 7 runs (94 to 154 atoms): 107 to 166 s each on one shared H100.", "relaxations with a learned potential, and not DFT, 7 runs (94 to 154 atoms): 1 to 3 s each on one shared H100.", "rev-vdW-DF2 relaxation of a slab in our DFT code, 28 runs (84 to 154 atoms): 71 to 1,383 s each on 16 vCPUs (AMD EPYC, Intel Xeon).", "rev-vdW-DF2 single point on a slab in our DFT code, with a search for lower electronic states, 9 runs (84 to 154 atoms): 73 to 1,440 s each on 16 vCPUs (AMD EPYC, Intel Xeon).", "r²SCAN+rVV10 single point on a slab in our DFT code, with a search for lower electronic states, 8 runs (84 to 154 atoms): 220 to 381 s each on 16 vCPUs (AMD EPYC).", "optB88-vdW single point on a slab in our DFT code, with a search for lower electronic states, 8 runs (84 to 154 atoms): 70 to 348 s each on 16 vCPUs (AMD EPYC, Intel Xeon).", "RPBE single point on a slab in our DFT code, with a search for lower electronic states, 8 runs (84 to 154 atoms): 74 to 217 s each on 16 vCPUs (AMD EPYC, Intel Xeon)."]}